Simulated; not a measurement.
{"formula": "Cd4OF6", "space_group": "P4_2/nmc", "property": "Seebeck coefficient against doping and temperature", "of": {"carriers": "holes"}, "method": {"name": "Boltzmann equation at a constant relaxation time, on HSE06's bands with spin–orbit coupling, as our own script fitted them to its levels and r²SCAN's", "program": "The DFT code and BoltzTraP2 26.3.1", "known_error": "In our only tests with gaps over 1 eV in r²SCAN, on three oxides and TiCoSb, whose gaps reach 2.2 eV, it fell short of all 14 measured coefficients, typically by a third."}, "notes": ["BoltzTraP2 interpolated the bands from 58 k-points that symmetry leaves distinct, and misses further points near the edges by about 2 meV.", "Each mass is that of one parabolic band with as many holes and the same conductivity or Seebeck coefficient.", "The values without an axis are for grains of all orientations side by side.", "While one sign of carrier conducts, the coefficient depends on how the relaxation time changes with energy, and not on its length. The second set of values has scattering in proportion to the density of states, which in doped crystals missed measurements by more, nearly always falling short, and sometimes had the wrong sign.", "Doping only moves the Fermi level in the static crystal's bands, which is crude at 10²¹ per cm³. Phonon drag and polarons are left out, and whether the crystal can be so doped or so heated isn't calculated.", "The remaining notes are on the crystal's structure and ground state.", "The gap of an oxide of Zn, Cd, In or tetravalent Sn in r²SCAN is often half the real one."], "caution": "Some of these results are doubtful; see the notes after them.", "values": {"net_doping_per_cm3": [1e+18, 1e+19, 1e+20, 1e+21], "seebeck_coefficient_microvolt_per_K": {"300 K": [790, 591, 393, 196], "600 K": [841, 643, 444, 245], "900 K": [868, 670, 471, 272]}, "seebeck_coefficient_with_scattering_by_density_of_states_microvolt_per_K": {"300 K": [750, 552, 354, 159], "600 K": [819, 621, 423, 226], "900 K": [861, 663, 464, 267]}, "seebeck_coefficient_by_axis_microvolt_per_K": {"a": {"300 K": [788, 589, 391, 193], "600 K": [835, 637, 438, 239], "900 K": [859, 661, 462, 263]}, "c": {"300 K": [831, 633, 435, 245], "600 K": [915, 716, 518, 321], "900 K": [941, 743, 544, 345]}}, "conductivity_over_relaxation_time_1e18_per_ohm_m_s": {"300 K": [0.0038, 0.038, 0.37, 3.5], "600 K": [0.0024, 0.024, 0.24, 2.3], "900 K": [0.0017, 0.017, 0.17, 1.6]}, "conductivity_over_relaxation_time_by_axis_1e18_per_ohm_m_s": {"a": {"300 K": [0.0054, 0.054, 0.54, 5.0], "600 K": [0.0033, 0.033, 0.33, 3.1], "900 K": [0.0023, 0.023, 0.23, 2.2]}, "c": {"300 K": [0.00052, 0.0052, 0.052, 0.52], "600 K": [0.00054, 0.0054, 0.054, 0.54], "900 K": [0.00055, 0.0055, 0.055, 0.55]}}, "fermi_level_below_the_valence_band_top_eV": {"300 K": [-0.18, -0.12, -0.06, 0.0], "600 K": [-0.42, -0.3, -0.18, -0.06], "900 K": [-0.67, -0.49, -0.32, -0.13]}, "conductivity_mass_in_electron_masses": {"300 K": [7.5, 7.5, 7.5, 8.0], "600 K": [12, 12, 12, 13], "900 K": [16, 16, 17, 17]}, "seebeck_mass_in_electron_masses": {"300 K": [9.9, 9.9, 9.8, 9.2], "600 K": [7.4, 7.4, 7.3, 7.0], "900 K": [6.1, 6.1, 6.0, 5.8]}, "highest_power_factor_over_relaxation_time_1e10_W_per_m_K2_s": {"300 K": 14, "600 K": 14, "900 K": 12}, "doping_at_that_power_factor_per_cm3": {"300 K": 1e+21, "600 K": 1e+21, "900 K": 1e+21}, "seebeck_coefficient_at_that_power_factor_microvolt_per_K": {"300 K": 196, "600 K": 245, "900 K": 272}, "gap_of_these_bands_eV": 3.69}, "structure": {"origin_choice": 2, "cell": {"a": 7.508, "c": 5.411}, "sites": [["Cd", "8g", 0.25, 0.002, 0.053], ["O", "2a", 0.75, 0.25, 0.75], ["F", "4d", 0.25, 0.25, 0.3232], ["F", "8f", 0.5372, 0.4628, 0.25]], "relaxed_in": "r²SCAN", "starting_structure": "a measured one from the Crystallography Open Database"}, "ground_state": {"method": "r²SCAN", "program": "dft", "energy_above_hull_meV_per_atom": 0, "magnetic_order": "none"}, "notes_on_the_results": {"notes": ["The holes are so heavy that they may hop rather than move in bands, which the calculation assumes.", "The bands are r²SCAN's, corrected by a fit to HSE06's own levels at 36 k-points. Near the edges the fit misses a point that is left out of it by about 1 meV, on average.", "The bands have a gap of 3.69 eV, against a gap of 2.49 eV in r²SCAN with spin–orbit coupling.", "Within 0.3 eV of their top, the valence bands have maxima at Z (one valley, shared by 2 bands), at Γ (one valley, 0.04 eV lower), at M (one valley, 0.13 eV lower), at R (2 valleys, 0.13 eV lower) and further off at other points. Valleys with a barrier of under 15 meV between them count as one.", "The highest power factor is sought among the dopings of 10¹⁷ to 10²¹ per cm³ that give the coefficient the carriers' own sign, and leave the Fermi level within 0.5 eV of the gap. At 300, 600 and 900 K it is still rising at one of those limits.", "The remaining notes are on the crystal's structure and ground state.", "Learned potentials relaxed some other structures of this formula and put them higher, and DFT didn't calculate them, so one may still be lower."]}, "run_times": {"this_property": ["r²SCAN+SOC single point with band energies, 4 runs (22 atoms, 45 k-points): from 20 s (bands at 6 k-points) to 51 s (bands at 24 k-points) on 16 vCPUs (Intel Xeon), summing to 2.6 min.", "Gaussian-process model of a hybrid's correction to the bands, 3 runs: 1 s each on 4 vCPUs (AMD EPYC), summing to 3 s.", "HSE06+SOC single point with band energies, 5 runs (22 atoms, 3×3×3 k-mesh, bands at 6 k-points, light settings): 3.6 to 5.5 min each on 16 vCPUs (Intel Xeon), summing to 22 min.", "BoltzTraP2, band interpolation and Boltzmann transport (22 atoms, 7 bands, 58 irreducible k-points): 4 s on 4 vCPUs (AMD EPYC).", "BoltzTraP2, band interpolation and search for valleys (22 atoms, 7 bands, 58 irreducible k-points): 2 s on 4 vCPUs (AMD EPYC).", "Together these used 6.6 vCPU-hours."]}}